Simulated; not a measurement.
{"formula": "NaPF6·H2O", "space_group": "Pnna", "property": "orbital make-up of the electronic states", "method": {"name": "r²SCAN, with Löwdin's projections of the states", "program": "our DFT code", "known_error": "In our tests on 61 crystals, our DFT code and VASP agreed within 0.05 eV on a centre and 1 point on a share nine times in ten, but another choice of orbitals often changes a share by 10 to 60% of itself, and typically moves a centre by 0.1 eV, or by 0.3 for an early metal's d and 0.7 for a metal's p."}, "notes": ["Our DFT code projects the states on free atoms' orbitals, made orthogonal by Löwdin's method, and our own script averages over energy, so counts and shares are approximate.", "A shell's centre is the mean energy of the middle 80% of its filled states, over all its element's atoms, and its marks are the means around their 10% and 90% points. Its count includes its share of the bonds, so a formally empty shell has one too.", "What a shell has below the lowest energy that is counted, as in the 2s bands of N, O and F, is left out, so its count can be short.", "Energies are from the valence-band top, and states are counted down to −12 eV. A shell may have gaps between its marks, so its centre is a mean and needn't be a level. Weight in a distant band can pull a mark far out, and the centre too.", "The shares of the highest filled and the lowest empty state are means over any states that are degenerate with them. Those within 0.3 eV can differ, since a flatter band nearby can outweigh that state.", "The remaining notes are on the crystal's structure and ground state.", "The gap of a halide in r²SCAN is typically 25 to 35% too narrow, by our tests."], "caution": "Some of these results are doubtful; see the notes after them.", "values": {"filled_shells": {"H 1s": {"electrons_per_atom": 0.3, "centre_eV": -5.36, "lower_mark_eV": -6.1, "upper_mark_eV": -2.5}, "P 3p": {"electrons_per_atom": 0.8, "centre_eV": -6.2, "lower_mark_eV": -6.3, "upper_mark_eV": -5.8}, "O 2p": {"electrons_per_atom": 5.0, "centre_eV": -2.18, "lower_mark_eV": -5.7, "upper_mark_eV": -0.1}, "F 2p": {"electrons_per_atom": 5.6, "centre_eV": -3.05, "lower_mark_eV": -6.4, "upper_mark_eV": -1.1}}, "shares_within_0.3_eV_of_the_valence_band_top_percent": {"O 2p": 96, "F 2p": 2, "the rest": 2}, "shares_within_0.3_eV_of_the_conduction_band_bottom_percent": {"H 1s": 14, "F 2p": 6, "O 2p": 1, "the rest": 79}, "shares_of_the_highest_filled_state_percent": {"O 2p": 94, "F 2p": 5, "the rest": 1}, "shares_of_the_lowest_empty_state_percent": {"H 1s": 14, "F 2p": 5, "O 2p": 1, "the rest": 81}}, "structure": {"cell": {"a": 10.398, "b": 7.873, "c": 6.044}, "sites": [["Na", "4d", 0.2289, 0.25, 0.25], ["H", "8e", 0.1764, 0.5105, 0.9276], ["P", "4a", 0, 0, 0], ["O", "4c", 0.25, 0, 0.4757], ["F", "8e", -0.0014, 0.5472, 0.7602], ["F", "8e", 0.0987, 0.6544, 0.4553], ["F", "8e", 0.1204, 0.1267, 0.9588]], "relaxed_in": "r²SCAN", "starting_structure": "a measured one from the Crystallography Open Database"}, "ground_state": {"method": "r²SCAN", "program": "our DFT code", "energy_above_hull_meV_per_atom": 7, "magnetic_order": "none"}, "notes_on_the_results": {"notes": ["The rest of the states lies in shells that aren't named, such as most elements' outer s, or in no orbital, as between the atoms. At the conduction-band bottom it is so large that the named shells are a poor description. Most metals' empty p shells aren't projected on, so their neighbours' counts and shares take in part of that weight."]}, "run_times": {"this_property": ["Our DFT code, r²SCAN single point with density of states (44 atoms, 48 k-points, 378-point k-mesh for the density of states): 54 s on 16 vCPUs (AMD EPYC)."]}}